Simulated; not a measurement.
{"formula": "BiAlS2", "space_group": "P2/c", "property": "relaxed structure and formation energy", "method": {"name": "r²SCAN", "program": "dft", "known_error": "On compounds other than oxides and halides in our tests, it missed measured formation enthalpies by 0.06 eV per atom and volumes by 1.6% on average. Its competing phases and elements may have used any of our builds. Put on one zero, their energies agreed within 0.13 meV per atom in nine of ten, but about one magnetic run in fifty ended in another state."}, "notes": ["A learned potential took the relaxation's first steps, and DFT finished it. No distortion of lower symmetry was looked for, except any that an order of spins or orbitals brings, so the crystal may be unstable against one.", "The values with spin–orbit coupling rest on a further run, with no atom moved. All the others leave it out. In our tests on four compounds of Pb, formation energies lay 0.12 eV per atom below measured enthalpies on average without the coupling, and 0.03 below with it.", "The hull is built from a list of measured and predicted phases of these elements, in the same method. Most of those were relaxed by a learned potential and then loosely by DFT, which in a few left the potential's cell as it was.", "Without spin–orbit coupling, which lowers free atoms of Tl, Pb, Bi and Po, the cohesive energy is too high.", "The states at the Fermi level are averaged over about 0.1 eV.", "The formation energy is relative to rhombohedral Bi, fcc Al and orthorhombic S₈."], "structure": {"cell": {"a": 8.429, "b": 3.515, "c": 6.127, "beta": 103.75}, "sites": [["Bi", "2e", 0, 0.2001, 0.25], ["Al", "2f", 0.5, 0.7505, 0.25], ["S", "4g", 0.3416, 0.2473, 0.365]], "relaxed_in": "r²SCAN", "before_relaxation": {"source": "a calculated one from the Alexandria database", "space_group": "P2/c", "cell": {"a": 8.485, "b": 3.551, "c": 6.126, "beta": 104.02}, "sites": [["Bi", "2e", 0, 0.2076, 0.25], ["Al", "2f", 0.5, 0.7504, 0.25], ["S", "4g", 0.3416, 0.2474, 0.3634]]}}, "values": {"formation_energy_eV_per_atom": -0.875, "energy_above_hull_meV_per_atom": 30, "cohesive_energy_eV_per_atom": 3.82, "band_gap_eV": 0.0, "states_at_fermi_level_per_eV_per_atom": 0.11, "unenhanced_sommerfeld_coefficient_mJ_per_K2_per_mol_of_atoms": 0.25, "density_g_per_cm3": 5.65, "volume_Å3_per_atom": 22.04, "magnetic_order": "none", "formation_energy_with_spin_orbit_eV_per_atom": -0.849, "band_gap_with_spin_orbit_eV": 0.0, "states_at_fermi_level_with_spin_orbit_per_eV_per_atom": 0.12, "dimensions_of_bonding": 3, "is_polar": false, "nearest_neighbours_Å": {"Al–S": 2.4, "Bi–S": 2.8}, "neighbours": {"Bi": "2 S at 2.80 Å (173° apart) and 2 Bi at 3.37 Å", "Al": "6 S (2 at 2.40 and 4 at 2.42 Å) [AlS₆ octahedron, angles 86 to 94°]", "S": "3 Al (1 at 2.40 and 2 at 2.42 Å) and 1 Bi at 2.80 Å"}, "shortest_distances_of_other_pairs_Å": {"Al–Al": 3.52}, "lowest_mixture_of_other_formulas": [{"formula": "BiAl2S4", "space_group": "P4/nnc", "share_of_atoms": 0.875, "formation_energy_eV_per_atom": -1.033, "structure_is_from": "the Materials Project"}, {"formula": "Bi", "share_of_atoms": 0.125}], "energy_above_that_mixture_meV_per_atom": 30}, "notes_on_the_results": {"notes": ["Through its 6 S, Al shares edges with 6 Al. That count leaves out Bi.", "Another structure of this formula, one from Alexandria in space group R-3m, lies 1 meV per atom above the crystal, which counts as a tie, and has nearly the same volume.", "No moments survive from a start with parallel spins."]}, "run_times": {"relaxation_and_ground_state": ["The learned potential PET-MAD, first guess at the structure, which DFT may not use (8 atoms): 8 s on 4 vCPUs (Intel Xeon).", "r²SCAN single point, 4 runs (8 atoms): from 6 s (168 k-points, light settings) to 21 s (490 k-points) on 4 vCPUs, summing to 47 s.", "r²SCAN relaxation, 2 runs (8 atoms, 6 steps): 18 s (216 k-points) and 52 s (490 k-points) on 4 vCPUs (Intel Xeon).", "r²SCAN single point with band energies (8 atoms, 270 k-points, bands at 351 k-points): 35 s on 4 vCPUs (Intel Xeon Platinum 8488C).", "r²SCAN single point with density of states (8 atoms, 96 k-points, 768-point k-mesh for the density of states): 16 s on 4 vCPUs (Intel Xeon 6975P-C).", "r²SCAN+SOC single point with density of states (8 atoms, 96 k-points, 768-point k-mesh for the density of states): 3 s on one H100 GPU.", "Together these used 12 vCPU-minutes and 3 s of an H100."]}}